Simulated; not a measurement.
{"formula": "BaO2", "space_group": "Pnma", "property": "relaxed structure and formation energy", "method": {"name": "r²SCAN", "program": "dft", "known_error": "On oxides and halides in our tests, it missed measured formation enthalpies by 0.07 eV per atom and volumes by 1% on average. Its competing phases and elements may have used any of our builds. Put on one zero, their energies agreed within 0.13 meV per atom in nine of ten, but about one magnetic run in fifty ended in another state."}, "notes": ["The hull is built from a list of measured and predicted phases of these elements, in the same method. Most of those were relaxed by a learned potential and then loosely by DFT, which in a few left the potential's cell as it was.", "A label such as O1 counts that element's sites, in the structure's order.", "The formation energy is relative to bcc Ba and O₂ molecules.", "The gap in r²SCAN is typically 20 to 30% too narrow, by our tests."], "structure": {"cell": {"a": 8.6, "b": 5.367, "c": 4.332}, "sites": [["Ba", "4c", 0.1238, 0.25, 0.1607], ["O", "4c", 0.3124, 0.25, 0.6013], ["O", "4c", 0.4293, 0.25, 0.8481]], "relaxed_in": "r²SCAN", "before_relaxation": {"source": "a guess, made by putting other elements into another crystal's structure, and relaxing or resizing it with learned potentials", "space_group": "Pnma", "cell": {"a": 8.526, "b": 5.235, "c": 4.628}, "sites": [["Ba", "4c", 0.1135, 0.25, 0.1943], ["O", "4c", 0.3241, 0.25, 0.575], ["O", "4c", 0.4351, 0.25, 0.8211]]}}, "values": {"formation_energy_eV_per_atom": -2.065, "energy_above_hull_meV_per_atom": 23, "cohesive_energy_eV_per_atom": 4.64, "band_gap_eV": 4.02, "gap_is_direct": false, "least_direct_gap_eV": 4.06, "density_g_per_cm3": 5.62, "volume_Å3_per_atom": 16.66, "magnetic_order": "none", "dimensions_of_bonding": 3, "is_polar": false, "nearest_neighbours_Å": {"O–O": 1.47, "Ba–O": 2.51}, "neighbours": {"Ba": "10 O at 2.51 to 2.96 Å", "O1": "1 O at 1.47 Å and 5 Ba at 2.51 to 2.92 Å", "O2": "1 O at 1.47 Å and 5 Ba at 2.71 to 2.96 Å"}, "shortest_distances_of_other_pairs_Å": {"Ba–Ba": 3.7}, "lowest_mixture_of_other_formulas": [{"formula": "Ba(O2)2", "space_group": "P2_1/c", "share_of_atoms": 0.556, "formation_energy_eV_per_atom": -1.176, "structure_is_from": "the Materials Project"}, {"formula": "BaO", "space_group": "Fm-3m", "share_of_atoms": 0.444, "formation_energy_eV_per_atom": -2.759, "structure_is_from": "the Materials Project"}], "energy_above_that_mixture_meV_per_atom": -185}, "measured": ["Measured on BaO2 (tetragonal, I4/mmm): density 5.43 g/cm³.", "Measured on BaO2 (I4/mmm): formation enthalpy -628 kJ/mol.", "Measured on BaO2 (I4/mmm): formation enthalpy -629.7 kJ/mol (298 K).", "Measured on BaO2 (I4/mmm): formation enthalpy -634 kJ/mol (298 K).", "Measured on BaO2 (I4/mmm): volume 16.52 Å³/atom (diffraction).", "Measured on BaO2 (I4/mmm): volume 16.33 Å³/atom (diffraction)."], "notes_on_the_results": {"notes": ["DFT reaches this structure both by itself and after a learned potential has taken the relaxation's first steps. No distortion of lower symmetry was looked for, except any that an order of spins or orbitals brings, so the crystal may be unstable against one.", "Through its 10 O, Ba shares faces with 6 Ba, and edges with 10 Ba.", "The crystal lies 23 meV per atom above another structure of this formula, a measured one (COD 9013413) in space group I4/mmm. That structure has a formation energy of −2.087 eV per atom and 16.6 Å³ per atom, and is listed with 3 atoms in its primitive cell. On its own mesh of k-points, that structure's gap is 2.7 eV in r²SCAN.", "No moments survive from a start with parallel spins.", "The band gap is indirect, from the zone-boundary point k = (0, 0.5, 0.5) to the zone-boundary point k = (0.5, 0, 0.5). The least direct gap lies at a point near k = (0, 0, 0.48). Here k is in the reciprocal axes of the conventional cell."]}, "run_times": {"relaxation_and_ground_state": ["The learned potential PET-MAD, first guess at the structure, which DFT may not use (12 atoms): 16 s on 4 vCPUs (AMD EPYC).", "r²SCAN single point, 3 runs (12 atoms): from 10 s (48 k-points, spin-polarised) to 12 s (180 k-points) on 4 vCPUs (AMD EPYC), summing to 32 s.", "r²SCAN relaxation, 3 runs (12 atoms): from 8 s (36 k-points, 2 steps) to 13 s (48 k-points, 6 steps) on 4 vCPUs (AMD EPYC), summing to 32 s.", "r²SCAN single point with band energies, 3 runs (12 atoms, 48 k-points): from 11 s (bands at 36 k-points) to 15 s (bands at 89 k-points) on 4 vCPUs (AMD EPYC), summing to 37 s.", "Together these used 7.8 vCPU-minutes."]}}